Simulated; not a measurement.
{"material": "amorphous Hf₈₂Lu₁₈ oxide", "nominal_atomic_percent": {"Hf": 28.18, "Lu": 6.19, "O": 65.64}, "how_its_cells_were_made": "The learned potential PET-MAD-S 1.6 cooled 6 melts of about 99 atoms (starting temperature 4100 to 4500 K) at 90 to 99 K/ps, with its pressure corrected to DFT's, to 45% of their starting temperature, and then to 300 K in a few ps. VASP, in r²SCAN+rVV10 without spin, then relaxed each glass's atoms and volume at 0 K. Springs kept the hot anions from pairing. So fast a quench leaves more disorder than a real glass has, and the composition may really crystallise or unmix.", "cells": 6, "density": {"method": "The volume that VASP's r²SCAN+rVV10 gave after the learned potential's quench.", "known_error": "It was 4% from the measured density (root mean square) in 45 oxide glasses and dense films.", "g_per_cm3": 9.56}, "thermal_conductivity": {"method": "Calculated by the harmonic theory of Allen and Feldman, in r²SCAN+rVV10 without spin, by our plane-wave PAW DFT code. That relaxed each cell's atoms again at its volume, to 0.003 eV/Å, and found its force constants by perturbation theory, at 500 eV and Γ. They were interpolated to 4×4×4 wavevectors, with the long-ranged forces of the Born charges. A mode's diffusivity sums its couplings to the others by the heat flux, and we gave that sum's delta function a Gaussian's standard deviation of 1.1 meV, which is four spacings of the lower half of the modes. The modes have Bose–Einstein statistics, and the structure is frozen at every temperature. Anharmonicity, the long free paths of sound waves, any electrons' heat and a film's interfaces are left out.", "known_error": "It usually reads low, and it failed its check on films. For about 55 bulk oxide glasses at room temperature, it gave a median 0.8 of the measured value, and 0.65 to 1.1 for eight in ten. About a quarter of those were measured as diffusivities, which we multiplied by our own heat capacities. For 19 oxide and nitride films the median was 0.8 too, but that range was 0.5 to 1.6, and it predicted the changes between one laboratory's films no better than assuming none. In–Zn and In–Ga–Zn oxides read 0.45 to 0.75, and no oxide of Hf or Zr could be checked. Other temperatures are nearly unchecked, and the cold values can be much lower still, as Si₃N₄'s was at 100 K.", "numerical_tests": "In tests on three to fourteen oxide cells each, other k-points, a higher cutoff or HSE06 moved the value at 300 K by under 2%. Twice the atoms moved Al₂O₃'s by 2%, and SiO₂'s by −1 ± 8%. VASP's force constants, with our own sum, agreed within 3% in two cells.", "cautions": ["Some of these results are doubtful; see the notes after them."], "at_300_k_w_per_m_k": 0.848, "its_standard_error_over_the_cells": 0.009, "by_cell_at_300_k_w_per_m_k": {"1": 0.857, "2": 0.833, "3": 0.864, "4": 0.812, "5": 0.848, "6": 0.872}, "thermal_diffusivity_at_300_k_mm2_per_s": 0.332, "by_temperature_w_per_m_k": {"100 K": 0.418, "150 K": 0.576, "200 K": 0.697, "250 K": 0.785, "300 K": 0.848, "400 K": 0.926, "500 K": 0.97, "600 K": 0.995}, "notes_on_the_results": {"cautions": ["In cell 3, some interpolated modes away from Γ are imaginary, and are left out."]}}, "minimum_thermal_conductivity": {"method": "Cahill and Pohl's formula, for comparison, with the speeds of sound from Voigt's averages of VASP's r²SCAN+rVV10 elastic constants. For those a learned potential proposed how the ions follow a strain.", "known_error": "For about 75 oxides and nitrides, the value at 300 K was a median 1.0 times the measured one, and 0.7 to 1.6 for eight in ten. Such cells' Young's moduli average about a fifth under the measured ones, so the speeds are probably a tenth low.", "longitudinal_and_transverse_speeds_km_per_s": [4.74, 2.46], "at_300_k_w_per_m_k": 0.9, "at_high_temperature_w_per_m_k": 1.0}, "thermodynamics": {"method": "Our harmonic sums over the same r²SCAN+rVV10 modes of our DFT code, at constant volume.", "known_error": "They weren't checked against measurements. They leave out anharmonicity, expansion, the glass transition and the configurational entropy.", "heat_capacity_j_per_g_k": {"100 K": 0.115, "150 K": 0.17, "200 K": 0.212, "250 K": 0.244, "300 K": 0.267, "400 K": 0.296, "500 K": 0.313, "600 K": 0.323}, "vibrational_entropy_at_300_k_j_per_k_and_mole_of_atoms": 20.9, "zero_point_energy_mev_per_atom": 65.8}, "vibrations": {"method": "Our sums over the same harmonic r²SCAN+rVV10 modes and Allen–Feldman diffusivities of our DFT code, with the cells pooled. A participation ratio is 1 where all atoms share a mode's energy equally.", "known_error": "They weren't checked against measurements. In four cells of various glasses, VASP's wavenumbers agreed within about 5 cm⁻¹ (root mean square). So small a cell describes the lowest band poorly, and overstates a localised mode's participation ratio.", "columns": ["per cent of the modes", "their mean diffusivity in mm²/s", "per cent of the conductivity at 300 K", "their mean participation ratio at Γ", "per cent of the infrared intensity at Γ, by the Born charges of every cell"], "by_wavenumber_per_cm": {"0 to 50": [2.0, 0.716, 5.7, 0.19, 0.2], "50 to 100": [8.9, 0.445, 15.4, 0.24, 0.8], "100 to 150": [10.9, 0.391, 16.2, 0.26, 1.6], "150 to 200": [9.3, 0.319, 11.0, 0.32, 3.2], "200 to 250": [7.8, 0.23, 6.4, 0.34, 6.4], "250 to 300": [6.3, 0.255, 5.5, 0.31, 14.0], "300 to 350": [6.4, 0.305, 6.3, 0.32, 15.0], "350 to 400": [7.0, 0.329, 7.0, 0.33, 16.0], "400 to 450": [7.1, 0.328, 6.5, 0.33, 11.9], "450 to 500": [7.2, 0.314, 5.9, 0.32, 10.0], "500 to 550": [6.7, 0.29, 4.6, 0.31, 6.8], "550 to 600": [5.6, 0.29, 3.5, 0.29, 4.6], "600 to 650": [4.3, 0.28, 2.3, 0.27, 3.6], "650 to 700": [3.4, 0.277, 1.6, 0.26, 1.9], "700 to 750": [3.2, 0.247, 1.2, 0.21, 1.9], "750 to 800": [2.7, 0.147, 0.6, 0.14, 1.3], "800 to 850": [1.0, 0.084, 0.1, 0.08, 0.7], "850 to 900": [0.2, 0.014, 0.0, 0.03, 0.1]}}, "dielectric_response": {"method": "Perturbation theory in r²SCAN+rVV10 by our DFT code, on a shifted 2×2×2 mesh, with the ions' part from the harmonic modes at Γ. One soft mode can dominate that part in a cell, so these are medians over every cell.", "known_error": "These weren't themselves checked against measurements. In 356 oxide cells both constants were a median 2% above those of a method in VASP, whose static constant erred by about 25% against measured oxides. That one was 1.6 to 1.8 times too high for five of nine films with much La or Zr, and only 0.4 to 0.6 of the four highest measured constants, those of Nb₂O₅, SrTa₂O₆, LaLuO₃ and a bismuth borate.", "electronic_dielectric_constant": 4.35, "static_dielectric_constant": 20.1, "mean_born_charges_e": {"Hf": 4.96, "Lu": 3.81, "O": -2.48}}, "run_times": ["r²SCAN+rVV10 relaxation, perturbation theory with a field and Allen–Feldman sums in our DFT code, 6 runs (99 atoms): 672 to 977 s each on 16 vCPUs (AMD EPYC)."]}